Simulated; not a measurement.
{"formula": "Mn3In2Cl8", "space_group": "C2/m", "property": "phonon spectrum", "method": {"name": "harmonic phonons by finite displacements in r²SCAN+U+rVV10", "program": "The DFT code for the forces and phonopy 4.13 for the dynamical matrices, with our own scripts for the force constants, their interpolation and the sums", "known_error": "In our tests of r²SCAN on magnetic insulators, mostly with a U, the highest optical frequency at Γ, without any longitudinal shift, was typically 1% from the measured one and at worst 35% (17 crystals), and the entropy, which lacks the spins' part, up to 22% too low (4). Those tests had phonopy's usual interpolation, and not this one, which hasn't been tested against measurement. It's least sure for the softest sound waves, which it can make too stiff or too soft, and so for the displacements, above all in layers, chains or molecules."}, "notes": ["The force constants are from frozen waves at 8 distinct wavevectors, on a superlattice that is at least 12 Å across.", "Its magnetic state has less symmetry than its space group, as has any distortion that comes with it, which can split modes, and where it makes two kinds of one named point, the softer is listed.", "The LO–TO splitting is from Born charges and ε∞ found by perturbation theory with PBEsol+U, on the crystal as relaxed in PBEsol+U, with a U of 3.9 eV on Mn, so the longitudinal modes and the highest frequency are less sure than the rest.", "The optical frequencies at Γ are without the shift of the longitudinal modes.", "The sums over the modes are given whether or not the crystal survives to each temperature, and leave out anharmonicity, thermal expansion and the spins' part.", "An instability between the calculated wavevectors could be missed, as could a weak one to a uniform strain.", "The Debye temperature is that of a Debye spectrum with the same mean frequency, and can lie far from the usual one, which rests on the sound waves.", "Wavevectors q are in the reciprocal axes of the conventional cell.", "The remaining notes are on the crystal's structure and ground state.", "In our tests on five chlorides and bromides, the gap in r²SCAN with a U was up to 1.5 eV too narrow.", "r²SCAN+U+rVV10 can choose the wrong magnetic order, or give one to a crystal that really has none."], "values": {"has_imaginary_modes": false, "highest_frequency_cm-1": 284, "optical_frequencies_at_gamma_cm-1": [35, 42, 49, 52, 54, 59, 73, 80, 85, 85, 98, 107, 114, 117, 120, 124, 130, 140, 145, 146, 149, 158, 160, 170, 176, 197, 200, 212, 218, 219, 220, 231, 232, 239, 244, 248], "highest_longitudinal_frequency_at_gamma_cm-1": 281, "frequencies_at_zone_boundary_cm-1": {"q = (1, 0, 1/2)": [21, 32, 36, 41, 46, 49, 52, 59, 62, 69, 80, 81, 92, 96, 107, 108, 115, 118, 120, 130, 133, 142, 147, 159, 160, 171, 179, 189, 192, 203, 215, 218, 219, 225, 228, 232, 238, 246, 268], "q = (1, 0, 0)": [22, 27, 34, 36, 44, 46, 54, 66, 68, 77, 84, 86, 92, 99, 99, 102, 116, 120, 130, 134, 142, 146, 146, 148, 162, 162, 177, 184, 195, 201, 217, 218, 220, 220, 229, 236, 237, 250, 284], "q = (1/2, 1/2, 0)": [26, 28, 36, 41, 43, 48, 55, 58, 72, 80, 82, 87, 87, 96, 100, 107, 119, 120, 126, 134, 137, 146, 149, 155, 164, 165, 180, 186, 201, 210, 213, 215, 218, 226, 236, 236, 240, 247, 248], "q = (1/2, 1/2, 1/2)": [26, 33, 33, 43, 45, 46, 52, 70, 71, 72, 75, 84, 99, 105, 105, 111, 116, 121, 126, 128, 134, 142, 143, 155, 164, 170, 184, 192, 193, 201, 209, 215, 221, 225, 227, 236, 240, 245, 257], "q = (0, 0, 1/2)": [35, 36, 40, 42, 46, 50, 54, 56, 63, 66, 79, 80, 95, 97, 104, 110, 113, 118, 120, 126, 133, 139, 146, 156, 161, 175, 186, 192, 193, 215, 215, 215, 219, 226, 230, 236, 238, 250, 251]}, "dispersion_cm-1": {"(ζ, 0, 0)": {"ζ = 0": [0, 0, 0, 35, 42, 49, 52, 54, 73, 75, 85, 85, 98, 103, 107, 114, 120, 124, 124, 130, 140, 145, 149, 149, 158, 160, 170, 176, 198, 200, 212, 218, 219, 220, 232, 239, 244, 244, 281], "ζ = 1/2*": [11, 18, 29, 41, 46, 47, 50, 53, 71, 76, 84, 85, 98, 98, 103, 108, 118, 121, 130, 130, 143, 145, 146, 148, 161, 161, 176, 177, 196, 200, 213, 218, 220, 220, 230, 238, 240, 247, 282], "ζ = 1": [22, 27, 34, 36, 44, 46, 54, 66, 68, 77, 84, 86, 92, 99, 99, 102, 116, 120, 130, 134, 142, 146, 146, 148, 162, 162, 177, 184, 195, 201, 217, 218, 220, 220, 229, 236, 237, 250, 284]}, "(0, ζ, 0)": {"ζ = 0": [0, 0, 0, 35, 42, 52, 52, 54, 59, 73, 80, 85, 85, 107, 108, 113, 117, 120, 124, 130, 140, 145, 146, 152, 158, 160, 170, 197, 200, 202, 212, 218, 219, 228, 231, 239, 244, 248, 258], "ζ = 1/2*": [22, 30, 36, 42, 45, 47, 55, 55, 72, 81, 85, 86, 87, 97, 98, 107, 119, 121, 125, 134, 137, 146, 149, 154, 165, 168, 176, 186, 201, 210, 214, 215, 217, 229, 235, 237, 240, 241, 252], "ζ = 1": [22, 27, 34, 36, 44, 46, 54, 66, 68, 77, 84, 86, 92, 99, 99, 102, 116, 120, 130, 134, 142, 146, 146, 148, 162, 162, 177, 184, 195, 201, 217, 218, 220, 220, 229, 236, 237, 250, 284]}, "(0, 0, ζ)": {"ζ = 0": [0, 0, 0, 35, 42, 49, 54, 56, 61, 73, 82, 85, 85, 98, 107, 113, 120, 122, 124, 130, 140, 145, 149, 149, 158, 167, 170, 176, 200, 212, 215, 218, 220, 229, 232, 239, 244, 247, 262], "ζ = 1/4*": [22, 23, 38, 41, 43, 48, 50, 56, 65, 74, 77, 81, 89, 93, 106, 112, 114, 119, 129, 131, 136, 144, 146, 154, 157, 162, 180, 187, 198, 211, 212, 218, 223, 227, 234, 235, 242, 247, 257], "ζ = 1/2": [35, 36, 40, 42, 46, 50, 54, 56, 63, 66, 79, 80, 95, 97, 104, 110, 113, 118, 120, 126, 133, 139, 146, 156, 161, 175, 186, 192, 193, 215, 215, 215, 219, 226, 230, 236, 238, 250, 251]}}, "density_of_states": {"bin_width_cm-1": 20, "percent_of_modes": [1, 7, 12, 8, 8, 9, 10, 8, 6, 6, 9, 10, 6, 1, 0]}, "mean_frequency_cm-1": 136, "mean_frequency_by_element_cm-1": {"Mn": 148, "In": 53, "Cl": 152}, "debye_temperature_of_the_mean_frequency_K": 261, "widest_gap_cm-1": 0, "zero_point_energy_meV_per_atom": 25.3, "vibrational_free_energy_meV_per_atom": {"50 K": 24, "100 K": 18, "200 K": -8, "298 K": -44, "600 K": -200, "1000 K": -467}, "vibrational_entropy_J_per_K_mol_atoms": {"50 K": 7.1, "100 K": 16.8, "200 K": 31.1, "298 K": 40.4, "600 K": 57.5, "1000 K": 70.1}, "isochoric_heat_capacity_J_per_K_mol_atoms": {"50 K": 10.2, "100 K": 17.9, "200 K": 22.7, "298 K": 23.9, "600 K": 24.7, "1000 K": 24.8}, "isochoric_specific_heat_at_298_K_J_per_g_K": 0.457, "mean_on_site_force_constant_N_per_m": {"Mn": 86, "In": 24, "Cl": 57}, "rms_displacement_along_one_axis_at_298_K_Å": {"Mn": 0.152, "In": 0.199, "Cl": 0.166}, "rms_displacement_along_one_axis_at_0_K_Å": {"Mn": 0.055, "In": 0.058, "Cl": 0.065}, "rms_displacement_by_axis_at_298_K_Å": {"Mn": {"a": 0.173, "b": 0.142, "c": 0.136}, "In": {"a": 0.193, "b": 0.21, "c": 0.195}, "Cl": {"a": 0.179, "b": 0.158, "c": 0.156}}}, "structure": {"cell": {"a": 15.397, "b": 7.456, "c": 6.481, "beta": 107.14}, "sites": [["Mn", "2a", 0, 0, 0], ["Mn", "4h", 0, 0.2587, 0.5], ["In", "4i", 0.2745, 0, 0.8404], ["Cl", "4i", 0.0953, 0, 0.3982], ["Cl", "4i", 0.3955, 0, 0.5558], ["Cl", "8j", 0.0935, 0.2376, 0.8908]], "relaxed_in": "r²SCAN+U+rVV10 (U = 1.7 eV on Mn)", "starting_structure": "a calculated one from the Alexandria database"}, "ground_state": {"method": "r²SCAN+U+rVV10", "program": "dft", "energy_above_hull_meV_per_atom": 38, "magnetic_order": "antiferromagnetic"}, "notes_on_the_results": {"notes": ["For the interpolation, each force constant, apart from the dipoles' part, which is summed by Ewald's method, is shared among its pair's periodic images, with weights that fall as the seventh power of their distance, and the shares are then adjusted to meet Born and Huang's conditions of rotational invariance and zero stress. That leaves the modes at the superlattice's own wavevectors as they were calculated.", "The zone's boundary is listed only where a wave doubles the cell. The softest mode there has 56% of its kinetic energy on In, 32% on Cl and 12% on Mn.", "The spectrum has no gap wider than 6 cm⁻¹.", "The forces are those of its calculated antiferromagnetic order at 0 K.", "The dispersion's lines are in the reciprocal axes of the conventional cell, and run from Γ up to the wave that doubles the primitive cell. A point with * is interpolated, which is least sure for the lowest branches, and can make a real mode imaginary, or an imaginary one real. At ζ = 0 the longitudinal modes have their shift for that direction. The moments make some equivalent directions unlike. Each line is only one of those, and its indices don't say which."]}, "run_times": {"this_property": ["r²SCAN+U+rVV10 single point, 190 runs (spin-polarised): from 15 s (26 atoms, 32 k-points) to 2.6 min (52 atoms, 16 k-points) on 16 vCPUs, summing to 2.8 h.", "PBEsol+U single point (26 atoms, 18 k-points, spin-polarised): 6 s on 16 vCPUs (AMD EPYC).", "PBEsol+U relaxation, 2 runs (26 atoms, spin-polarised): 22 s (18 k-points, 7 steps) and 31 s (72 k-points, 2 steps) on 16 vCPUs.", "PBEsol+U single point with band energies, 3 runs (26 atoms, 72 k-points, spin-polarised): from 37 s (bands at 38 k-points) to 1.9 min (bands at 70 k-points) on 16 vCPUs, summing to 3.3 min.", "PBEsol+U DFPT permittivity and Born charges with their ground state (26 atoms, 16 k-points, further k-points of its own for the field's response, spin-polarised): 3.4 min on 16 vCPUs (Intel Xeon).", "phonopy, phonon spectrum and thermal properties from given force constants (13 atoms): 11 s on 4 vCPUs (Intel Xeon).", "phonopy, phonon spectrum and thermal properties from given force constants (13 atoms): 34 s on 1 vCPU (Intel Xeon).", "phonopy, phonon density of states from given force constants (13 atoms): 11 s on 1 vCPU (Intel Xeon).", "phonopy, phonon dispersion from given force constants (13 atoms): 1 s on 1 vCPU (Intel Xeon).", "Together these used 47 vCPU-hours."]}}